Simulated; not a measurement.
{"formula": "Ca2GeO4", "space_group": "I4/mmm", "property": "point defect", "of": {"defect": "Ca vacancy"}, "method": {"name": "r²SCAN supercell at one k-point, searched from several starting structures in PBEsol, corrected for its size, and set against HSE06's band edges", "program": "VASP 6.6.1, with our DFT code for the band edges and the permittivity, and pydefect 0.10.1 for the correction", "known_error": "This sort of defect wasn't checked systematically, but donors' levels deeper than 0.1 eV were 0.4 eV from measured ones on average, and anion vacancies' 0.6 eV, and localised holes were up to 0.8 eV too deep; formation energies were 0.5 eV off for Schottky and Frenkel pairs, nearly all in halides, and a like calculation of neutral oxygen vacancies was 0.8 eV off."}, "notes": ["Charges from +2 to −2 were calculated, in a supercell of 63 atoms whose images lie 9.8 Å apart. There, at one mean-value k-point, away from Γ, VASP relaxed 30 defect structures with PBEsol, and then, with r²SCAN, the best at each charge that the defect held. A relaxation stops, often at its first step in the second functional, once it is predicted to gain under 4 meV more in the first or 8 meV in the second, and that gain is counted. One that runs out of steps may have up to 50 meV left. The size correction (after Kumagai and Oba) uses a static permittivity of 12 to 25 by axis.", "The remaining notes are on the crystal's structure and ground state.", "A real form can lie above another if it is made at high pressure or temperature. DFT can also misrank two forms, as r²SCAN puts rutile above anatase, and hcp Co above bcc.", "The gap in r²SCAN is typically 20 to 30% too narrow, by our tests."], "caution": "Some of these results are doubtful; see the notes after them.", "structure": {"cell": {"a": 3.73, "c": 11.706}, "sites": [["Ca", "4e", 0, 0, 0.3543], ["Ge", "2a", 0, 0, 0], ["O", "4c", 0, 0.5, 0], ["O", "4e", 0, 0, 0.1614]], "relaxed_in": "r²SCAN", "starting_structure": "a calculated one from the Materials Project"}, "values": {"host_band_gap_eV": 5.08, "stable_charges": null, "transition_levels": [{"charges": "+2/+1", "above_valence_band_eV": 0.34, "below_conduction_band_eV": 4.74}, {"charges": "+1/0", "above_valence_band_eV": null, "below_conduction_band_eV": null}, {"charges": "0/-1", "above_valence_band_eV": null, "below_conduction_band_eV": null}, {"charges": "-1/-2", "above_valence_band_eV": 1.38, "below_conduction_band_eV": 3.71, "kind": "hole localised at the defect"}], "formation_energy_with_fermi_level_at_valence_band_top_eV": {"+2": 2.21, "+1": 2.55, "0": null, "-1": 4.44, "-2": 5.81}, "formation_energy_with_fermi_level_in_mid_gap_eV": 0.73, "growth_for_these_energies": {"favours_the_defect": "most", "chemical_potentials_from_elements_at_0_K_eV": {"Ca": -5.34}, "in_equilibrium_with": ["the phases into which the crystal would decompose, in its place", "O₂ gas at 1000 K and 1 bar", "solid CaO from the Materials Project"]}, "opposite_growth": {"chemical_potentials_from_elements_at_0_K_eV": {"Ca": -3.18}, "in_equilibrium_with": ["the phases into which the crystal would decompose, in its place", "elemental Ge", "solid CaO from the Materials Project", "solid Ca₅Ge₃O₁₁ from the Materials Project"], "adds_to_formation_energy_eV": 2.16}, "unpaired_electrons": {"+2": 2, "+1": 1, "0": 0, "-1": 1, "-2": 0}, "capture_of_a_carrier": {"charge_before": -1, "captures": "electron", "zero_phonon_line_eV": 3.71, "relaxation_energy_eV": 1.51, "mean_phonon_energy_meV": 52, "huang_rhys_factor": 28.9, "classical_barrier_to_nonradiative_capture_eV": 0.79, "emission_peak_if_radiative_eV": 2.19, "emission_width_at_300_K_eV": 0.76}}, "ground_state": {"method": "r²SCAN", "program": "our DFT code", "energy_above_hull_meV_per_atom": 99, "magnetic_order": "none"}, "notes_on_the_results": {"notes": ["Aligned by the mean electrostatic potential, HSE06's valence-band top lies 0.77 eV below r²SCAN's, and its conduction-band bottom 0.31 eV above r²SCAN's, whose gap is 4.01 eV with the supercell's settings. Unless it is said below, a deep level stays put while those edges move, so its depth changes by that edge's shift.", "The charges' crossing (+1/−2) lies 1.09 eV above the valence-band top. At the level (−1/−2) the hole is localised on a single O (one with 4 Ca and 1 Ge neighbours). Its energy is taken from the orbital that it empties, in the distorted cell with that orbital filled, since r²SCAN would spread it out, and moves with the valence-band top from r²SCAN to HSE06.", "At a charge of −2, its 9 nearest O (at first 2.26 to 2.64 Å away) move by up to 0.3 Å outwards. At a charge of +1, with one unpaired electron and 87% of the atoms' spin on two O, one O atom nearby moves 1.9 Å, and then has 1 O at 1.36 Å. At a charge of +2, with two unpaired electrons and 86% of the atoms' spin on two O, one O atom nearby moves 1.6 Å towards the site, and then has 1 O at 1.24 Å, while one other O atom moves 0.9 Å towards the site. At a charge of −1 the defect has the localised hole. 66% of its orbital is on one O, with 22% on another O nearby. The first O's bond to Ge, of 1.85 Å, lengthens by 0.05 Å, and its 4 bonds to Ca, of 2.52 Å, change by between −0.07 and +0.52 Å. The O moves 0.39 Å relative to those neighbours.", "These energies put the crystal 66 meV per atom above its competing phases of other formulas, so it is taken as level with them, which narrows the chemical potentials' range or fixes them.", "At a charge of −1 the defect can capture an electron from the conduction-band bottom, which frees 3.71 eV. The atoms then move, by 5.9 amu^½ Å in mass-weighted distance, and give 1.51 eV to phonons, so the emission peaks at 2.19 eV. Of that relaxation, 0.30 eV is the correction for the cell's size, mostly for the ions' polarisation beyond it. The motion and its forces are only those within the cell. By the forces that set off that motion, the phonons' mean energy is 52 meV, and so the Huang–Rhys factor is 29. That makes the band 0.66 eV wide at half its height in the cold, and 0.76 eV at 300 K. The two states' parabolas cross 0.79 eV up, which is the classical barrier to capture without light. Any error in HSE06's gap passes into these energies. Stiff modes rule the phonons' mean energy, so the Huang–Rhys factor is a lower bound. In our tests in GaN, this method's emission peaks were 0.15 to 0.9 eV too low.", "At a charge of +2 and 0 at least one starting structure didn't settle, or rearranged the whole cell, and is left out. At a charge of 0 or above, the vacancy's holes can bond the anions around it in many ways. So further starting structures brought those anions together, or moved one towards the empty site. The most promising new structures, if any, were also relaxed in r²SCAN, and count where it finds them clearly lower. A still lower one isn't ruled out.", "The closed shell at a charge of 0 came out unstable beside a stable open one, from whose structure it wasn't started. So a lower form or spin of it may have been missed, and its energy and levels aren't settled. By this method a hole also traps itself in the perfect crystal, by 0.52 eV, so no more than the rest of its depth binds it to the defect.", "These numbers aren't settled, and are only for information. The charges that came out stable are +2, +1, −1 and −2. With the Fermi level at the valence-band top, the formation energy came out at 3.76 eV at a charge of 0. Counted from the valence-band top, the runs put the level (+1/−1) at 0.94 eV.", "O₂ is taken as no richer than at 1000 K and 1 bar, and all else is at 0 K. With the Fermi level less than 2.18 eV below the conduction-band bottom its energy is below zero, so it would form until it had pushed the Fermi level back. No growth is in equilibrium with so unstable a crystal. Its own atoms' chemical potentials are on average 0.07 eV higher than those that are used, and one element's may be many times that, which would shift the formation energies, but not the levels.", "The level (+2/+1) lies inside r²SCAN's own valence band, and would leave the gap if it moved with that edge to HSE06's. By this method, the last hole at a charge of +2 is bound hardly more deeply, if at all, than one that traps itself in the perfect crystal, which gains 0.52 eV with its self-interaction avoided. So it may belong or pass to the host, and that charge may not be stable. Its structure at a charge of 0 isn't described here, and may differ by bonds that are broken or made. Each charge's spin was chosen at a k-point that splits degenerate levels, and in PBEsol unless another came close there, so a higher one may be the true one. Only the nearest neighbours are listed, so longer bonds may be left out. HSE06 often makes so wide a gap too narrow, by a few tenths of an eV or, in the widest, by over 2 eV, so levels may lie further from one edge or both than is given, and one just inside the true gap may be missed. The edges' error also passes into the formation energies of charged states, and of those with a shallow or localised carrier.", "The remaining notes are on the crystal's structure and ground state.", "The crystal lies 99 meV per atom above another structure of this formula, a measured one (COD 2104154) in space group Pnma."]}, "run_times": {"this_property": ["Our DFT code, r²SCAN single point (7 atoms, 100 k-points): 5 s on 4 vCPUs (AMD EPYC).", "Our DFT code, HSE06 single point with band energies (7 atoms, 75 k-points, bands at 3 k-points): 16 s on 16 vCPUs (AMD EPYC).", "Our DFT code, r²SCAN single point with band energies (7 atoms, 243 k-points, bands at 4 k-points): 4 s on 4 vCPUs (AMD EPYC).", "Our DFT code, r²SCAN DFPT Γ-point phonons, permittivity and Born charges with their ground state (7 atoms, 100 k-points, further k-points of its own for the field's response): 20 s on 4 vCPUs (AMD EPYC).", "pydefect, finite-size charge corrections, 32 runs: 2 to 4 s each on 4 vCPUs (AMD EPYC), summing to 88 s.", "Its runs, timed or not, include those on the perfect crystal, and any on an element, but not those behind its hull of competing phases."]}}